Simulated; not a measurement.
{"formula": "V4Ru4Pt5", "space_group": "I4/m", "property": "Mössbauer parameters", "of": {"nucleus": "99Ru"}, "method": {"name": "r²SCAN", "program": "dft", "known_error": "In our tests its isomer shifts missed 11 measured ones by 0.06 mm/s on average, of a range of 1.9."}, "notes": ["The parameters are for atoms at rest. Velocities are for the γ ray of 89.4 keV. The coupling is eQVzz, for the excited level's tabulated quadrupole moment Q of +231 mb (Stone, IAEA, INDC(NDS)-0833, 2021).", "The hyperfine field rests on the calculated magnetic order, leaves out its orbital and dipolar parts, which can be as large, and isn't given as a value. In our tests on two oxides, with parallel spins, it was 0.9 and 2.9 times the measured one.", "The isomer shift is against Ru metal, from the density at the nucleus by a straight line that is fitted to the measured shifts of 11 sites. Four of those are complex ions, which we calculated in salts of our own choice. We haven't compared this nucleus's calculated couplings with measured ones.", "Spin–orbit coupling is left out, which can move the gradients at and beside Pt. In our tests it moved some heavy elements' by next to nothing, and Bi's in Bi₂Se₃ by over half.", "The gradients are those of the magnetic state, whose order, uneven filling of the orbitals or slight distortion can give a site a gradient or an asymmetry that the structure's symmetry forbids.", "The remaining notes are on the crystal's structure and ground state.", "r²SCAN can give a metal moments that are too large, or that the real one lacks, and can choose the wrong order."], "structure": {"cell": {"a": 9.765, "c": 3.849}, "sites": [["V", "8h", 0.1466, 0.237, 0], ["Ru", "8h", 0.0803, 0.6141, 0], ["Pt", "2a", 0, 0, 0], ["Pt", "8h", 0.3046, 0.4538, 0]], "relaxed_in": "r²SCAN", "starting_structure": "a calculated one from the Alexandria database"}, "values": {"sites": {"Ru": {"isomer_shift_mm_per_s": -0.08, "quadrupole_coupling_mm_per_s": 0.17, "Vzz_1e21_V_per_m2": 2.18, "asymmetry": 0.72, "Vzz_axis": "at right angles to c", "contact_hyperfine_field_T": null}}}, "ground_state": {"method": "r²SCAN", "program": "dft", "energy_above_hull_meV_per_atom": 105, "magnetic_order": "ferromagnetic"}, "notes_on_the_results": {"notes": ["At Ru the calculation gives a contact hyperfine field of +3.0 T, counted as positive along the crystal's net spin moment.", "By Löwdin's projections, Ru's d orbitals hold 7.29 electrons, and dxy + dx²−y² − (dxz + dyz)/2 − dz² is 0.00, with z along the axis of Vzz. These counts move charge from anions to cations, so they compare only between sites with like neighbours, and to about 0.03 electron. A positive imbalance makes Vzz more positive, but uneven p orbitals, which aren't counted, often outweigh it."]}, "run_times": {"this_property": ["r²SCAN single point with electric field gradients, 2 runs (13 atoms, spin-polarised): 91 s (648 k-points) and 2.9 min (1,029 k-points) on 16 vCPUs (Intel Xeon).", "r²SCAN single point (13 atoms, 648 k-points, spin-polarised): 91 s on 16 vCPUs (Intel Xeon).", "Together these used 95 vCPU-minutes."]}}